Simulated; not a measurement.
{"formula": "ZnInGaO4", "space_group": "R3m", "property": "point defect", "of": {"defect": "Co on Ga's site"}, "method": {"name": "r²SCAN supercell at one k-point, searched from several starting structures in PBEsol, corrected for its size, and set against HSE06's band edges", "program": "VASP 6.6.1, with our DFT code for the band edges and the permittivity, and pydefect 0.10.1 for the correction", "known_error": "Twenty-nine levels of Ti to Cu, nearly all in tetrahedral semiconductors, were 0.2 eV from measured ones on average, but both in gaps of over 3.5 eV were 0.8 too high; formation energies were 0.5 eV off for Schottky and Frenkel pairs, nearly all in halides, and a like calculation of neutral oxygen vacancies was 0.8 eV off. This method failed a later check on 3d metals on a host atom's site, though it would have passed without the cases in Ge. It missed 8 of 35 measured levels, and we allowed at most a fifth. With each missed one put at a band edge, it was off by 19% of the gap on average, and a guess of mid-gap by 23%. That leaves out 10 more, which it hadn't been run for. Of the 19 in hosts other than Ge it missed 1, and was off by 10%, against that guess's 24%."}, "notes": ["Charges from +4 to −2 were calculated, in a supercell of 63 atoms whose images lie 9.9 Å apart. There, at one mean-value k-point, away from Γ, VASP relaxed 41 defect structures with PBEsol, and then, with r²SCAN, the best at each charge that the defect held. A relaxation stops, often at its first step in the second functional, once it is predicted to gain under 4 meV more in the first or 8 meV in the second, and that gain is counted. One that runs out of steps may have up to 50 meV left. The size correction (after Kumagai and Oba) uses a static permittivity of 9.4 to 13.0 by axis.", "The remaining notes are on the crystal's structure and ground state.", "The gap of an oxide of Zn, Cd, In or tetravalent Sn in r²SCAN is often half the real one."], "caution": "Some of these results are doubtful; see the notes after them.", "structure": {"cell": {"a": 3.311, "c": 25.764}, "sites": [["Zn", "3a", 0, 0, 0], ["In", "3a", 0, 0, 0.2157], ["Ga", "3a", 0, 0, 0.4316], ["O", "3a", 0, 0, 0.0977], ["O", "3a", 0, 0, 0.3553], ["O", "3a", 0, 0, 0.5074], ["O", "3a", 0, 0, 0.9235]], "relaxed_in": "r²SCAN", "starting_structure": "a calculated one from the Materials Project"}, "values": {"host_band_gap_eV": 3.01, "stable_charges": [2, 1, 0, -1], "transition_levels": [{"charges": "+2/+1", "above_valence_band_eV": 0.45, "below_conduction_band_eV": 2.56}, {"charges": "+1/0", "above_valence_band_eV": 1.18, "below_conduction_band_eV": 1.83}, {"charges": "0/-1", "above_valence_band_eV": 2.49, "below_conduction_band_eV": 0.52}], "formation_energy_with_fermi_level_at_valence_band_top_eV": {"+2": -0.79, "+1": -0.34, "0": 0.84, "-1": 3.33}, "formation_energy_with_fermi_level_in_mid_gap_eV": 0.84, "growth_for_these_energies": {"favours_the_defect": "most", "chemical_potentials_from_elements_at_0_K_eV": {"Co": 0.0, "Ga": -1.79}, "in_equilibrium_with": ["the phases into which the crystal would decompose, in its place", "solid ZnGa₂O₄ from the Materials Project", "solid ZnCo₂O₄ from the Materials Project"]}, "unpaired_electrons": {"+2": 4, "+1": 3, "0": null, "-1": 3}, "capture_of_a_carrier": {"charge_before": 1, "captures": "electron", "zero_phonon_line_eV": 1.83, "relaxation_energy_eV": 1.07, "mean_phonon_energy_meV": 50, "huang_rhys_factor": 21.7, "classical_barrier_to_nonradiative_capture_eV": 0.13, "emission_peak_if_radiative_eV": 0.76, "emission_width_at_300_K_eV": 0.63}}, "ground_state": {"method": "r²SCAN", "program": "our DFT code", "energy_above_hull_meV_per_atom": 22, "magnetic_order": "none"}, "notes_on_the_results": {"notes": ["Aligned by the mean electrostatic potential, HSE06's valence-band top lies 0.96 eV below r²SCAN's, and its conduction-band bottom 0.29 eV above r²SCAN's, whose gap is 1.76 eV with the supercell's settings. Unless it is said below, a deep level stays put while those edges move, so its depth changes by that edge's shift.", "With r²SCAN, VASP also ran the states that are stable or nearly so in a larger supercell, of 175 atoms whose images lie 12.8 Å apart, but at a charge of +2, a carrier that was held in the first cell didn't stay localised there. So they all keep the first cell's energies, of which that state's is less sure than usual.", "At a charge of 0, with two unpaired electrons and 85% of the atoms' spin on one Co, it has 5 O at 1.87 to 1.94 Å, where Ga had 5 O at 1.91 to 1.97 Å. At a charge of −1, with three unpaired electrons and 91% of the atoms' spin on one Co, it has 5 O at 2.00 to 2.08 Å, where Ga had 5 O at 1.91 to 1.97 Å. At a charge of +1, with three unpaired electrons and 76% of the atoms' spin on one Co, it has 5 O at 1.83 to 1.90 Å, where Ga had 5 O at 1.91 to 1.97 Å. At a charge of +2, with four unpaired electrons and 63% of the atoms' spin on one Co, it has 5 O at 1.84 to 1.89 Å, where Ga had 5 O at 1.91 to 1.97 Å.", "These energies put the crystal 22 meV per atom above its competing phases of other formulas, which is within the functional's error, so it is taken as level with them, which narrows the chemical potentials' range or fixes them.", "At a charge of +1 the defect can capture an electron from the conduction-band bottom, which frees 1.83 eV. The atoms then move, by 1.2 amu^½ Å in mass-weighted distance, and give 1.07 eV to phonons, so the emission peaks at 0.76 eV. Of that relaxation, 0.30 eV is the correction for the cell's size, mostly for the ions' polarisation beyond it. The motion and its forces are only those within the cell. By the forces that set off that motion, the phonons' mean energy is 50 meV, and so the Huang–Rhys factor is 22. That makes the band 0.54 eV wide at half its height in the cold, and 0.63 eV at 300 K. The two states' parabolas cross 0.13 eV up, which is the classical barrier to capture without light. Any error in HSE06's gap passes into these energies. Stiff modes rule the phonons' mean energy, so the Huang–Rhys factor is a lower bound. This isn't the light of a transition within Co's own d or f shells, which wasn't calculated. In our tests in GaN, this method's emission peaks were 0.15 to 0.9 eV too low.", "Where Co has a partly filled d or f shell, its levels are less sure, since r²SCAN misplaces such a shell. The spin isn't settled, since with four unpaired electrons the charge of 0 lies only about 0.12 eV higher than with two.", "With the Fermi level at the valence-band top, the formation energy is 2.28 eV at a charge of +4 and 9.45 eV at −2. By these runs those charges are never stable, and in a larger cell the defect may not keep them.", "O₂ is taken as no richer than at 1000 K and 1 bar, and all else is at 0 K. With the Fermi level less than 0.39 eV above the valence-band top its energy is below zero, so it would form until it had pushed the Fermi level back.", "The level (+2/+1) lies inside r²SCAN's own valence band, and would leave the gap if it moved with that edge to HSE06's. An electron that might trap itself beside it wasn't sought. Only the nearest neighbours are listed, so longer bonds may be left out. HSE06 often makes so wide a gap too narrow, by a few tenths of an eV or, in the widest, by over 2 eV, so levels may lie further from one edge or both than is given, and one just inside the true gap may be missed. The edges' error also passes into the formation energies of charged states, and of those with a shallow or localised carrier.", "This defect has settled charges or levels only in r²SCAN, so no other functional confirms them.", "Across a series of dopants on Ga's site in this crystal, r²SCAN and HSE06 agree on the trend of the levels that both give as values. Among 9 dopants, 36 pairs of those levels have the same charges and lie at least 5% of the gap apart in some functional, and both put 36 of these pairs in the same order. That leaves out any level that one of them doesn't settle, on which they may agree less. On whether a dopant can turn positive, negative, both or neither anywhere in the gap, they agree for 14 of the 14 whose stable charges both give. DD-RSH-CAM has too few of those levels to be compared."]}, "run_times": {"this_property": ["Our DFT code, r²SCAN single point (7 atoms, 121 k-points): 4 s on 4 vCPUs (AMD EPYC).", "Our DFT code, HSE06 single point with band energies (7 atoms, 121 k-points, bands at 3 k-points): 31 s on 16 vCPUs (AMD EPYC).", "Our DFT code, r²SCAN single point with band energies (7 atoms, 432 k-points, bands at 4 k-points): 5 s on 4 vCPUs (AMD EPYC).", "Our DFT code, r²SCAN DFPT Γ-point phonons, permittivity and Born charges with their ground state (7 atoms, 256 k-points, further k-points of its own for the field's response): 15 s on 16 vCPUs (AMD EPYC).", "pydefect, finite-size charge corrections, 49 runs: 2 to 4 s each on 4 vCPUs (AMD EPYC), summing to 1.9 min.", "Its runs, timed or not, include those on the perfect crystal, and any on an element, but not those behind its hull of competing phases."]}}